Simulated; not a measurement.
{"material": "amorphous As₄₁Te₅₉", "family": "selector and phase-change alloys", "design": {"base": "Te", "second": "As", "second_percent": 41, "third": null, "third_percent": 0, "fourth": null, "fourth_percent": 0}, "nominal_atomic_percent": {"As": 41.0, "Te": 59.0}, "method": "One cell of this glass. A learned potential (a NEP) made a melt of about 100 atoms at 1400 K. The DFT code then cooled it on r²SCAN+rVV10's own forces, from 1200 to 300 K at 14 K/ps under 0.3 GPa, at Γ, with large-core PAW datasets, a cutoff of 300 eV, a smearing of 0.15 eV, steps of 12 fs and a loose convergence of the electrons. It then relaxed the atoms and the volume at 0 K, with its usual datasets. One cell's values scatter about the glass's. The load was chosen to bring six trial glasses near their measured densities when a learned potential cooled them. So fast a quench leaves more disorder than a real glass has, and the composition may really crystallise or unmix. The DFT code calculated the cells in r²SCAN+rVV10 at Γ, without spin. A cell counts as relaxed if no force is over 0.15 eV/Å. A learned potential proposes how the ions follow a strain or a field, and directions in which it slides are pinned. That can leave one cell's modulus a fifth too high. The moduli are Voigt's averages, an upper bound. Neighbours are counted within 0.4 Å of the sum of their covalent radii but not across four-membered rings, and their means are over the atoms. The mean bond length averages each kind of bond's median. The formation energy is from the elements' crystals, in the same build and at the same cutoff but on their own k-meshes, with no correction. The electrons' responses are plain r²SCAN's. ε∞ and the Born charges are by perturbation theory, on a shifted 2×2×2 mesh. The spectrum is the DFT code's, of independent electrons on a 2×2×2 mesh, with the empty bands raised by HSE06's shift. Tauc's line is fitted where α is 100,000 to 400,000 per cm. The index is at 1550 nm, from that spectrum alone. The index leaves out the defects' absorption, below the Tauc gap or under 0.25 eV in r²SCAN. From that cut up to the foot of the range of Tauc's fit, or to 0.2 eV above the cut if that is higher, ε₂ is capped by a curve of Tauc's form, (1 − cut/E)², which is scaled to meet the spectrum there, so that ε₂ falls to zero with no step. That shape is a choice. The cut, and the share of ε₂ that the cap keeps, are the whole glass's. A nearly gapless cell's index can be a fifth from the others'. In plain r²SCAN this cell's gap is 0.60 eV at Γ, but 0.53 eV on the spectrum's mesh, so a gap at Γ overstates its band gap.", "check_against_measurements": "None of these values has been checked against measurements.", "atoms_in_the_cell": {"As": 40, "Te": 58}, "density_g_per_cm3": 5.227, "youngs_modulus_gpa": null, "mean_coordination": 2.49, "mean_bond_length_angstrom": 2.654, "formation_energy_ev_per_atom": 0.11, "static_dielectric_constant": 22.263, "refractive_index": 3.98, "tauc_gap_ev": 0.883, "bulk_modulus_gpa": null, "shear_modulus_gpa": null, "electronic_dielectric_constant": 14.202, "hse06_gap_between_levels_at_gamma_ev": 0.872, "failures": [], "structure_relaxed_by_dft": {"cubic_cell_side_angstrom": 14.893, "positions_angstrom": {"As": [[0.697, 7.388, 4.071], [4.14, 1.536, 13.768], [11.461, 3.482, 10.168], [10.272, 5.903, 12.858], [2.456, 13.242, 7.777], [10.628, 2.151, 6.877], [3.723, 6.046, 6.107], [6.513, 13.275, 13.938], [5.649, 9.346, 1.085], [6.628, 5.132, 14.871], [8.567, 11.749, 11.603], [7.866, 11.144, 13.926], [7.459, 10.164, 2.615], [5.776, 9.071, 10.439], [1.434, 6.925, 6.417], [4.356, 11.63, 7.61], [10.162, 10.337, 10.355], [7.804, 3.937, 5.135], [2.919, 3.343, 0.04], [13.77, 11.434, 14.65], [3.59, 2.127, 7.702], [0.783, 12.589, 6.073], [2.6, 2.201, 2.229], [0.828, 6.892, 13.114], [4.226, 8.248, 2.769], [13.32, 0.026, 11.258], [12.682, 2.444, 8.311], [14.578, 13.808, 14.752], [5.995, 6.882, 3.802], [0.943, 11.079, 13.3], [10.802, 13.534, 13.607], [6.408, 11.46, 10.41], [12.52, 0.058, 8.955], [10.492, 11.07, 7.062], [9.523, 8.131, 9.323], [11.642, 2.007, 4.576], [6.929, 8.992, 4.751], [0.57, 7.864, 10.856], [10.688, 8.621, 7.093], [0.335, 4.863, 7.179]], "Te": [[2.131, 8.879, 14.211], [3.153, 3.55, 5.497], [2.898, 13.479, 11.778], [12.263, 2.143, 12.304], [11.482, 9.302, 12.376], [6.38, 12.489, 3.245], [3.974, 5.744, 8.736], [0.417, 14.356, 2.299], [14.213, 3.932, 4.962], [7.845, 6.546, 1.86], [0.996, 3.277, 11.381], [5.412, 3.006, 12.0], [3.297, 14.603, 1.659], [6.21, 2.254, 8.191], [4.011, 5.424, 12.191], [9.352, 8.144, 13.833], [12.287, 0.106, 0.297], [0.499, 2.835, 14.034], [2.4, 11.906, 4.1], [10.404, 11.54, 4.461], [9.527, 0.765, 3.437], [9.231, 7.715, 5.092], [13.114, 6.521, 4.227], [4.707, 14.438, 9.916], [5.018, 2.839, 3.034], [12.871, 11.18, 8.211], [3.52, 9.747, 9.273], [1.532, 5.201, 2.847], [13.69, 7.42, 14.708], [7.123, 8.382, 8.288], [6.65, 5.215, 8.397], [12.052, 9.207, 2.887], [3.468, 6.376, 1.102], [9.975, 11.734, 0.467], [6.953, 0.039, 11.834], [9.914, 4.663, 6.606], [4.112, 11.47, 0.957], [10.033, 14.532, 9.609], [7.913, 12.678, 5.56], [7.642, 1.351, 5.72], [8.842, 0.281, 14.206], [4.856, 11.493, 12.641], [6.239, 6.927, 12.972], [8.796, 3.978, 13.909], [13.166, 6.434, 7.752], [13.398, 6.314, 10.501], [14.473, 10.323, 11.194], [14.394, 10.429, 2.119], [13.062, 0.043, 5.541], [3.531, 0.037, 6.061], [8.828, 3.469, 2.738], [0.942, 0.706, 10.42], [0.203, 10.157, 6.878], [9.17, 2.252, 9.998], [11.99, 5.285, 14.741], [3.499, 9.979, 5.725], [13.047, 12.836, 3.722], [5.878, 1.148, 0.865]]}}, "notes_on_the_results": {"why_null": "Values of youngs_modulus_gpa, bulk_modulus_gpa and shear_modulus_gpa that aren't known to be sound are left out."}, "run_times": ["melt and quench on a learned NEP in LAMMPS, and an anneal on PET-MAD-S 1.6, of which only 4 hot melts are used here, 6 runs (98 to 102 atoms): 855 to 1,251 s each on 4 vCPUs (AMD EPYC, Intel Xeon).", "r²SCAN+rVV10 dynamics in the DFT code, for one of a quench's four stages, 16 runs (98 to 102 atoms): 151 to 280 s each on one H100.", "r²SCAN+rVV10 relaxation, 4 runs (98 to 102 atoms): 379 to 721 s each on 8 vCPUs (Intel Xeon).", "r²SCAN optical spectrum and HSE06 levels in the DFT code, 4 runs (98 to 102 atoms): 221 to 504 s each on 16 vCPUs (AMD EPYC, Intel Xeon).", "r²SCAN+rVV10 elastic constants in the DFT code, with the ions' moves proposed by the learned potential PET-MAD-S 1.6, 4 runs (98 to 102 atoms): 190 to 424 s each on 16 vCPUs (AMD EPYC, Intel Xeon).", "r²SCAN response to a field in the DFT code, 4 runs (98 to 102 atoms): 23 to 33 s each on one H100.", "r²SCAN+rVV10 force constants in the DFT code, along moves proposed by the learned potential PET-MAD-S 1.6, 4 runs (98 to 102 atoms): 171 to 364 s each on 16 vCPUs (AMD EPYC, Intel Xeon)."]}